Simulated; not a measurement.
{"formula": "Sr2CaZn", "space_group": "Imm2", "property": "relaxed structure and formation energy", "method": {"name": "r²SCAN", "program": "dft", "known_error": "On alloys and other crystals with few anions or none in our tests, it missed measured formation enthalpies by 0.05 eV per atom and volumes by 1.5% on average. Its competing phases and elements may have used any of our builds. Put on one zero, their energies agreed within 0.13 meV per atom in nine of ten, but about one magnetic run in fifty ended in another state."}, "notes": ["A learned potential took the relaxation's first steps, and DFT finished it. No distortion of lower symmetry was looked for, except any that an order of spins or orbitals brings, so the crystal may be unstable against one.", "The hull is built from a list of measured and predicted phases of these elements, in the same method. Most of those were relaxed by a learned potential and then loosely by DFT, which in a few left the potential's cell as it was.", "The states at the Fermi level are averaged over about 0.1 eV.", "A label such as Sr1 counts that element's sites, in the structure's order.", "The formation energy is relative to fcc Sr (ferromagnetic in r²SCAN, unlike the real metal; the moments lower that metal by about 8 meV per Sr atom), fcc Ca and hcp Zn."], "caution": "Some of these results are doubtful; see the notes after them.", "structure": {"cell": {"a": 3.995, "b": 6.009, "c": 13.071}, "sites": [["Sr", "2a", 0, 0, 0], ["Sr", "2b", 0, 0.5, 0.1933], ["Ca", "2a", 0, 0, 0.3821], ["Zn", "2b", 0, 0.5, 0.6999]], "relaxed_in": "r²SCAN", "before_relaxation": {"source": "a calculated one from the Alexandria database", "space_group": "Imm2", "cell": {"a": 4.042, "b": 6.159, "c": 12.581}, "sites": [["Sr", "2a", 0, 0, 0], ["Sr", "2b", 0, 0.5, 0.1966], ["Ca", "2a", 0, 0, 0.3909], ["Zn", "2b", 0, 0.5, 0.7045]]}}, "values": {"formation_energy_eV_per_atom": -0.052, "energy_above_hull_meV_per_atom": 74, "cohesive_energy_eV_per_atom": 1.84, "band_gap_eV": 0.0, "states_at_fermi_level_per_eV_per_atom": 0.9, "unenhanced_sommerfeld_coefficient_mJ_per_K2_per_mol_of_atoms": 2.12, "density_g_per_cm3": 2.97, "volume_Å3_per_atom": 39.22, "magnetic_order": "antiferromagnetic", "kind_of_order_is_decided_in_this_method": true, "net_moment_μB_per_formula_unit": 0.0, "dimensions_of_bonding": 3, "is_polar": true, "nearest_neighbours_Å": {"Ca–Zn": 3.11, "Sr–Zn": 3.29}, "neighbours": {"Sr1": "2 Zn at 3.29 Å (75° apart), 4 Ca at 3.92 Å and 6 Sr (2 at 3.93, 2 at 3.99 and 2 at 4.48 Å)", "Sr2": "4 Zn at 3.61 Å, 4 Ca (2 at 3.89 and 2 at 4.53 Å) and 6 Sr (2 at 3.93, 2 at 3.99 and 2 at 4.48 Å)", "Ca": "2 Zn at 3.11 Å (80° apart), 8 Sr (2 at 3.89, 4 at 3.92 and 2 at 4.53 Å) and 2 Ca at 3.99 Å", "Zn": "2 Ca at 3.11 Å and 6 Sr (2 at 3.29 and 4 at 3.61 Å)"}, "shortest_distances_of_other_pairs_Å": {"Zn–Zn": 3.99}, "lowest_mixture_of_other_formulas": [{"formula": "CaZn", "space_group": "Pnma", "share_of_atoms": 0.5, "formation_energy_eV_per_atom": -0.252, "structure_is_by_analogy": true}, {"formula": "Sr", "share_of_atoms": 0.5}], "energy_above_that_mixture_meV_per_atom": 74}, "notes_on_the_results": {"notes": ["Another structure of this formula, one from Alexandria in space group P4/mmm, lies 34 meV per atom below the crystal. That structure has a formation energy of −0.086 eV per atom and 38.9 Å³ per atom, and is listed with 4 atoms in its primitive cell. On its own mesh of k-points, that structure's gap is zero in r²SCAN.", "Only some starts reach its moments, and DFT often gives such a metal moments that the real one lacks, so this one's may not be real."]}, "run_times": {"relaxation_and_ground_state": ["The learned potential PET-MAD, first guess at the structure, which DFT may not use (4 atoms): 9 s on 4 vCPUs (AMD EPYC).", "r²SCAN single point, 8 runs: from 11 s (4 atoms, 240 k-points, light settings) to 90 s (4 atoms, 192 k-points, spin-polarised, light settings) on 4 vCPUs (Intel Xeon), summing to 6.8 min.", "r²SCAN single point, 2 runs (8 atoms, 120 k-points, spin-polarised, light settings): 21 to 24 s each on 16 vCPUs (Intel Xeon).", "r²SCAN relaxation, 4 runs: from 27 s (4 atoms, 1,536 k-points, 5 steps) to 99 s (8 atoms, 768 k-points, spin-polarised, 4 steps) on 16 vCPUs (Intel Xeon), summing to 3.5 min.", "r²SCAN single point with band energies (8 atoms, 768 k-points, bands at 156 k-points, spin-polarised): 1.8 min on 16 vCPUs (Intel Xeon).", "Together these used 2.1 vCPU-hours."]}}